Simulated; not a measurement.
{"formula": "Sc6As3P2S", "space_group": "C2/m", "property": "optical response and colour of a metal", "method": {"name": "r²SCAN", "program": "dft", "known_error": "In our tests on 21 metals, its reflectance near 633 nm missed the measured one by 4 percentage points in the median, but by 19 to 28 in copper, TiN and AuAl₂, and in an earlier test by 38 in VN."}, "notes": ["The spectrum is that of independent particles, without local fields or spin–orbit coupling. The free electrons' damping isn't calculated, but taken as 0.1 eV. The transitions between bands are smeared by 0.1 eV, and their lifetimes, which would smooth peaks and dips, are left out.", "A reflectance is a flat surface's at normal incidence, and the colour is that of its mirror reflection in daylight. They and ε are means over polarisations. The film is free-standing and has that mean ε, and the sunlight is AM1.5G. The sphere is far smaller than the wavelength, and a value for a range is a mean over photon energy.", "The lowest plasmon is taken as the first energy at which ε₁ rises through zero with an ε₂ under 2, or under 5 if that zero is sharp. The strongest peak of energy loss can lie far higher. Over 8 eV ε₁ often grazes zero, so the plasmon can be many eV wide, and another zero could have counted. Its energy hasn't been tested against measurement."], "structure": {"cell": {"a": 16.575, "b": 3.803, "c": 7.615, "beta": 103.27}, "sites": [["Sc", "4i", 0.167, 0, 0.5891], ["Sc", "4i", 0.1687, 0, 0.0791], ["Sc", "4i", 0.4979, 0, 0.2483], ["As", "2a", 0, 0, 0], ["As", "4i", 0.3346, 0, 0.666], ["P", "4i", 0.334, 0, 0.1681], ["S", "2c", 0, 0, 0.5]], "relaxed_in": "r²SCAN", "starting_structure": "a calculated one from the Alexandria database"}, "values": {"unscreened_plasma_energy_of_free_electrons_eV": 3.47, "least_unscreened_plasma_energy_over_polarisations_eV": 3.4, "polarisation_of_plasmon_and_onset": "none, as they are those of the mean ε", "lowest_plasmon_eV": 17.88, "interband_onset_eV": null, "reflectance_percent": {"450 nm": 37, "550 nm": 40, "633 nm": 39, "650 nm": 38}, "permittivity_at_633_nm": {"ε1": 10, "ε2": 11}, "interband_ε2": {"0.5 eV": 0.67, "0.75 eV": 1.6, "1 eV": 3.8, "1.25 eV": 8.2, "1.5 eV": 9.4, "2 eV": 11, "3 eV": 11, "5 eV": 8.8}, "colour_CIELAB": {"L*": 69, "a*": -2, "b*": 3, "C*": 3}, "sunlight_absorbed_by_an_opaque_piece_percent": 61, "daylight_through_a_10_nm_film_percent": 34, "width_of_hyperbolic_range_eV": 0.0, "absorption_of_a_small_sphere_in_water_um2_per_um3": {"400 to 700 nm": 12, "700 to 1350 nm": 5.1}, "mean_interband_ε2_from_800_to_2500_nm": 4.8}, "ground_state": {"method": "r²SCAN", "program": "dft", "energy_above_hull_meV_per_atom": 7, "magnetic_order": "none"}, "notes_on_the_results": {"notes": ["The free electrons' plasma energy is 3.47 eV (3.5 along b, 3.5 perpendicular to the ab plane and 3.4 along a). The mean ε₁ first rises through zero at 0.82 eV, but with an ε₂ of 4.4 that is too damped to count as a plasmon. With such a loss a zero counts only if its width is under a fifth of its energy, and this one's width is 0.19 eV, which depends on the assumed damping. The lowest zero that is sharp, or has little loss, is the plasmon at 17.88 eV.", "Up to 8 eV, the mean ε₂ of the transitions between bands has local peaks of 12 at 2.2 eV and 12 at 3.4 eV. It is already over 1 at 0.3 eV, the lowest energy that is looked at, so no onset is given. But it falls under 1 higher up. Counting only energies below 5 eV, it stays there longest from 0.44 eV, and that stretch ends at 0.69 eV. A clear window, in which it stays under 1 just above the plasmon, is looked for only where the plasmon lies under 5 eV.", "Between 0.5 and 5 eV, a small sphere of it in water absorbs with its most prominent peak at 0.76 eV, where its cross-section for each volume is 19 μm² per μm³ and ε is −3.0 + 3.8i for the polarisation that absorbs most. By 5 eV that cross-section has risen further, to 53. The sphere's plasmon needs ε₁ near −3.5 and a small ε₂.", "From 6.17 eV to 6.95 eV, ε₁ is negative for one polarisation and positive for another, and that is the widest of several such stretches. But to count as hyperbolic it has to be larger in size than ε₂ in both, and no such range is 0.05 eV wide. Within that stretch it comes nearest at 6.80 eV, where ε is −0.32 + 6.1i at 45° from a and 0.40 + 6.2i at 32° from c."]}, "run_times": {"this_property": ["r²SCAN single point with independent-particle optics (12 atoms, 288 k-points, 144-point k-mesh for the optics, 163 bands, k·p interpolation between the k-points): 64 s on 16 vCPUs (AMD EPYC)."]}}